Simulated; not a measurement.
{"formula": "C6H9NO7S", "space_group": "P-1", "property": "effective masses", "method": {"name": "r²SCAN+rVV10 without spin–orbit coupling or phonons, as the bare bands' conductivity masses, averaged over each edge's carriers at 300 K", "program": "The DFT code and BoltzTraP2 26.3.1"}, "notes": ["A carrier's mass is the harmonic mean over directions.", "The distance to the next band is the least at one k-point, among the states within 0.1 eV of the edge.", "A density-of-states mass gives the effective density of states at 300 K, and can lie under the conductivity mass where a band isn't parabolic.", "Values are capped at 50 mₑ. A heavier mass is only rough, and the interpolation's noise can make it far too light.", "Coordinates of k are in the reciprocal axes of the conventional cell.", "The remaining notes are on the crystal's structure and ground state.", "In a crystal of molecules, the gap in r²SCAN+rVV10 was typically 35 to 45% narrower than by G₀W₀ in our tests."], "caution": "Some of these results are doubtful; see the notes after them.", "structure": {"cell": {"a": 7.646, "b": 7.763, "c": 9.204, "alpha": 89.65, "beta": 92.64, "gamma": 117.61}, "sites": [["C", "2i", 0.0353, 0.2738, 0.2093], ["C", "2i", 0.0213, 0.2585, 0.9073], ["C", "2i", 0.1502, 0.7836, 0.0228], ["C", "2i", 0.1392, 0.7768, 0.872], ["C", "2i", 0.2063, 0.32, 0.1366], ["C", "2i", 0.1998, 0.3106, 0.9856], ["H", "2i", 0.0366, 0.2772, 0.3265], ["H", "2i", 0.2889, 0.8258, 0.083], ["H", "2i", 0.2329, 0.1559, 0.5384], ["H", "2i", 0.2611, 0.5458, 0.5222], ["H", "2i", 0.2911, 0.698, 0.4004], ["H", "2i", 0.2952, 0.0639, 0.4066], ["H", "2i", 0.3433, 0.3593, 0.1987], ["H", "2i", 0.332, 0.3415, 0.9287], ["H", "2i", 0.4804, 0.2736, 0.5008], ["O", "2i", 0.1033, 0.1244, 0.6774], ["O", "2i", 0.1226, 0.4471, 0.6666], ["O", "2i", 0.1976, 0.8409, 0.3309], ["O", "2i", 0.3473, 0.6163, 0.4429], ["O", "2i", 0.3224, 0.1877, 0.4557], ["O", "2i", 0.3272, 0.8765, 0.6698], ["O", "2i", 0.4579, 0.8198, 0.8662], ["N", "2i", 0.3206, 0.8278, 0.7971], ["S", "2i", 0.0136, 0.2474, 0.7153]], "relaxed_in": "r²SCAN+rVV10", "starting_structure": "a measured one from the Crystallography Open Database"}, "values": {"electron_mass_mₑ": 21, "electron_masses_by_direction_mₑ": {"at 11° from [110]": 11, "at 8° from c": 25, "at 4° from [1−10]": "over 50"}, "electron_density_of_states_mass_mₑ": 11, "effective_density_of_conduction_states_at_300_K_per_cm3": 8.6e+20, "conduction_bottom_at": "zone-boundary point k = (0.5, 0, −0.5)", "distance_to_the_next_conduction_band_eV": 0.05, "hole_mass_mₑ": 11, "hole_masses_by_direction_mₑ": {"along b": 4.3, "at 6° from the normal to the bc plane": 27, "at 3° from the normal to the ab plane": "over 50"}, "hole_density_of_states_mass_mₑ": 10, "effective_density_of_valence_states_at_300_K_per_cm3": 7.9e+20, "valence_top_at": "Γ", "distance_to_the_next_valence_band_eV": 0.02}, "ground_state": {"method": "r²SCAN+rVV10", "program": "dft", "energy_above_hull_meV_per_atom": 294, "magnetic_order": "none"}, "notes_on_the_results": {"notes": ["Electrons, whose edge lies at the zone-boundary point k = (0.5, 0, −0.5): 11.1 mₑ at 11° from [110], 24.8 at 8° from c and 91 at 4° from [1−10], with a harmonic mean of 21.3. Their density-of-states mass, with all bands and valleys, is 10.5 mₑ. At the edge's own wavevector, the next band lies 0.23 eV higher. Among the states within 0.1 eV of the edge, that vertical distance falls to about 0.05 eV.", "Holes, whose edge lies at Γ: 4.33 mₑ along b, 26.6 at 6° from the normal to the bc plane and 150 at 3° from the normal to the ab plane, with a harmonic mean of 10.9. Their density-of-states mass, with all bands and valleys, is 10.0 mₑ. At the edge's own wavevector, the next band lies 0.10 eV lower. Among the states within 0.1 eV of the edge, that vertical distance falls to about 0.02 eV.", "HSE06 puts the valence top at zone-boundary point k = (0.5, 0, −0.5), so the holes' masses may differ from these.", "The remaining notes are on the crystal's structure and ground state.", "The crystal's relaxation moved far from the starting structure.", "Its volume ends 6% smaller than in the measured structure from which it began. The calculation leaves out thermal and zero-point expansion."], "on_the_method": {"known_error": "We have no test on crystals of molecules or on bands as narrow as its electrons' and holes', whose masses depend strongly on the functional, and whose real carriers often hop as small polarons."}}, "run_times": {"this_property": ["r²SCAN+rVV10 single point with band energies, 4 runs (48 atoms, 3×3×3 k-mesh): from 18 s (bands at 62 k-points) to 33 s (bands at 308 k-points) on 16 vCPUs (AMD EPYC), summing to 1.8 min.", "BoltzTraP2, band interpolation and Boltzmann transport (48 atoms, 8 bands, 330 irreducible k-points): 4 s on 4 vCPUs (AMD EPYC).", "Together these used 30 vCPU-minutes."]}}